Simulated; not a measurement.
{"formula": "AgVCl6", "space_group": "R-3", "property": "effective masses", "method": {"name": "r²SCAN without spin–orbit coupling or phonons, as the bare bands' conductivity masses, averaged over each edge's carriers at 300 K", "program": "The DFT code and BoltzTraP2 26.3.1"}, "notes": ["A carrier's mass is the harmonic mean over directions.", "The distance to the next band is the least at one k-point, among the states within 0.1 eV of the edge.", "Coordinates of k are in the reciprocal axes of the conventional cell.", "The remaining notes are on the crystal's structure and ground state.", "r²SCAN puts Cu's and Ag's filled d levels too high, so such a compound's gap is typically 1 to 2 eV too narrow, and can close."], "caution": "Some of these results are doubtful; see the notes after them.", "structure": {"cell": {"a": 6.121, "c": 16.85}, "sites": [["Ag", "3a", 0, 0, 0], ["V", "3b", 0, 0, 0.5], ["Cl", "18f", 0.016, 0.3118, 0.4227]], "relaxed_in": "r²SCAN", "starting_structure": "a calculated one from the Alexandria database"}, "values": {"electron_mass_mₑ": 1.5, "electron_masses_by_direction_mₑ": {"in the ab plane": 1.2, "along c": 3.4}, "electron_density_of_states_mass_mₑ": 3.1, "effective_density_of_conduction_states_at_300_K_per_cm3": 1.4e+20, "conduction_bottom_at": "zone-boundary point k = (0.5, 0, 0.5)", "distance_to_the_next_conduction_band_eV": 0.1, "hole_mass_mₑ": 2.3, "hole_masses_by_direction_mₑ": {"in the ab plane": 2.2, "along c": 2.7}, "hole_density_of_states_mass_mₑ": 5.7, "effective_density_of_valence_states_at_300_K_per_cm3": 3.4e+20, "valence_top_at": "zone-boundary point k = (0, 0.5, 1)", "distance_to_the_next_valence_band_eV": 0.12}, "ground_state": {"method": "r²SCAN", "program": "dft", "energy_above_hull_meV_per_atom": 30, "magnetic_order": "none"}, "notes_on_the_results": {"notes": ["The gap of these bands, 0.55 eV, is well under HSE06's with spin–orbit coupling, 1.25, so their edges may be other states than the real ones, or have other shapes."], "on_the_method": {"known_error": "These bands' gap is far from HSE06's, which our tests don't cover, and a light band's mass can then be off by a factor of two or more."}}, "run_times": {"this_property": ["r²SCAN single point with band energies (8 atoms, 5×5×5 k-mesh, bands at 60 k-points): 14 s on 4 vCPUs (Intel Xeon).", "r²SCAN single point with band energies, 4 runs (8 atoms, 5×5×5 k-mesh): from 4 s (bands at 320 k-points) to 13 s (bands at 269 k-points) on 16 vCPUs, summing to 32 s.", "BoltzTraP2, band interpolation and Boltzmann transport (8 atoms, 5 bands, 574 irreducible k-points): 8 s on 4 vCPUs (Intel Xeon).", "Together these used 10 vCPU-minutes."]}}